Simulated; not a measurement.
{"formula": "La4Pd", "space_group": "I4/m", "property": "orbital make-up of the electronic states", "method": {"name": "r²SCAN, with Löwdin's projections of the states", "program": "our DFT code", "known_error": "In our tests on 61 crystals, our DFT code and VASP agreed within 0.05 eV on a centre and 1 point on a share nine times in ten, but another choice of orbitals often changes a share by 10 to 60% of itself, and typically moves a centre by 0.1 eV, or by 0.3 for an early metal's d and 0.7 for a metal's p."}, "notes": ["Our DFT code projects the states on free atoms' orbitals, made orthogonal by Löwdin's method, and our own script averages over energy, so counts and shares are approximate.", "A shell's centre is the mean energy of the middle 80% of its filled states, over all its element's atoms, and its marks are the means around their 10% and 90% points. Its count includes its share of the bonds, so a formally empty shell has one too.", "Energies are from the Fermi level, and states are counted down to −12 eV, or −17 for La 5d. A shell may have gaps between its marks, so its centre is a mean and needn't be a level. Weight in a distant band can pull a mark far out, and the centre too.", "Densities of states are of both spins, and are converged to about 5%, except beside narrow peaks and in dips. Those at the Fermi level are averaged over about 0.1 eV, so beside a steep edge they take in its tail.", "The rest of the states lies in shells that aren't named, such as most elements' outer s, or in no orbital, as between the atoms. Most metals' empty p shells aren't projected on, so their neighbours' counts and shares take in part of that weight.", "The d shell of La is wide enough to take in part of the neighbours' states, so its weight in the filled states and at the Fermi level can be too high.", "The f shell of La is empty in the free atom, so its count is mixed in from other states, and its weight in the filled states and at the Fermi level depends much on the projection."], "caution": "The crystal's structure or ground state is in some doubt; see the notes after the results.", "values": {"filled_shells": {"La 5d": {"electrons_per_atom": 2.2, "centre_eV": -1.18, "lower_mark_eV": -3.1, "upper_mark_eV": -0.2}, "La 4f": {"electrons_per_atom": 0.1, "centre_eV": -1.1, "lower_mark_eV": -3.3, "upper_mark_eV": -0.1}, "Pd 4d": {"electrons_per_atom": 9.2, "centre_eV": -3.29, "lower_mark_eV": -3.6, "upper_mark_eV": -2.8}}, "states_at_the_fermi_level_per_eV_per_atom": 1.01, "mean_states_per_eV_per_atom_in_ranges_from_the_fermi_level": {"−1.5 to 0 eV": 1.14, "−0.3 to 0 eV": 0.99, "0 to 0.3 eV": 1.22, "0 to 1.5 eV": 1.63}, "shares_at_the_fermi_level_percent": {"La 5d": 75, "La 4f": 8, "Pd 4d": 6, "the rest": 11}, "states_at_the_fermi_level_per_eV_per_atom_of_its_element": {"La 5d": 0.95, "La 4f": 0.098, "Pd 4d": 0.29}}, "structure": {"cell": {"a": 9.326, "c": 3.8}, "sites": [["La", "8h", 0.2406, 0.4262, 0], ["Pd", "2a", 0, 0, 0]], "relaxed_in": "r²SCAN", "starting_structure": "a calculated one from the Alexandria database"}, "ground_state": {"method": "r²SCAN", "program": "our DFT code", "energy_above_hull_meV_per_atom": 51, "magnetic_order": "antiferromagnetic"}, "notes_on_the_results": {"notes": ["Within 1.5 eV of the Fermi level the density of states, per eV and atom and averaged over about 0.1 eV, is highest (2.91) at the upper end of that range. Within 1.5 eV of the Fermi level it is lowest (0.95) at −0.35 eV.", "The remaining notes are on the crystal's structure and ground state.", "DFT often gives a metal weak moments that the real one lacks, so this one's may not be real."]}, "run_times": {"this_property": ["Our DFT code, r²SCAN single point with density of states, 2 runs (5 atoms, 10×10×10 k-mesh, 19×19×19 k-mesh for the density of states, spin-polarised): 3.4 to 5.5 min each on 16 vCPUs."]}}